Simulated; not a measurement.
{"conductor": "W (bcc)", "boundary": "Σ3 (112)[1-10] symmetric tilt boundary (the coherent twin)", "disorientation_deg": 60.0, "guest": "Cl", "series": ["The resistance that guests add to the Σ3 (112)[1-10] symmetric tilt boundary of W (bcc)", "The resistance that Cl adds to conductors' grain boundaries"], "method": "Landauer transmission at zero bias between two semi-infinite perfect crystals, from plane-wave PAW DFT in our DFT code, in r²SCAN, PBEsol, LAK (the meta-GGA of Lebeda, Aschebrock and Kümmel) and PBEsol+SOC (with spin–orbit coupling), all on one structure. The junction's potential comes from a slab of 39 atoms, with about 15 Å or more of each crystal, k-points that span 38 Å or more, a Gaussian smearing of 0.1 eV and no search for lower electronic states. Each crystal's potential comes from a bulk run of its own. The plane waves fade out smoothly around 360 eV in r²SCAN, 390 eV in PBEsol, 570 eV in LAK and 390 eV in PBEsol+SOC. The conductance per area, G, is averaged over the electrons' energies at 300 K, with the atoms at rest, and is summed over 2,767 inequivalent k-points in r²SCAN, which the program refined. With G₁ and G₂ the perfect crystals' ballistic conductances, the specific resistance is 1/G − (1/G₁ + 1/G₂)/2, a formula that takes the arriving electrons' directions to be randomised. 1 fΩ m² is 10⁻¹⁵ Ω m². Those sizes and methods are of the cell with 8.13 guests per nm². The clean boundary has the same cutoffs, in its own repeat.", "structure_found_by": "The clean boundary is flat, ordered and at 0 K. 3,727 trials on interatomic potentials, ranked by the learned potential PET-MAD, proposed its forms. r²SCAN relaxed the best in a periodic bicrystal, whose boundaries are about 13 Å apart, and this is the lowest that ended soundly, or the simplest that ties with it. It was then set between two perfect crystals at r²SCAN's lattice, which were held at the offset of that bicrystal's grains, and r²SCAN relaxed the 19 Å between them again, in a slab with about 7 Å or more of each. At 1.36 guests per nm², a learned potential proposed the guest's sites, r²SCAN relaxed 4 of them, and the lowest sound one was taken. Each denser cell starts from that site in a smaller repeat, with no new search, so it needn't be the lowest form at its coverage, and whether it would form wasn't calculated. Every cell was relaxed as a bicrystal with guests at one of its two boundaries, whose grains could part and slide, and then between perfect crystals as the clean one was. The guests are an ordered array, and not a random one. The dilute guest had no moment over 0.1 μB, so no cell has spin.", "tests": "On 15 ordered grain boundaries in 11 conductors, 25 Å of each crystal in the slab changed the resistance by at most 0.5%. Relaxing a region about 10 Å thicker around each of those boundaries changed its resistance by at most 2%. As a second code, SIESTA with TBtrans repeated 200 of our smaller ordered boundaries in PBEsol, on the same structures and by the same formula. Of those, 95 had a guest, and 183 were drawn at random. It gave no result on 2 more. Our DFT code's whole resistance differed from SIESTA's by a median 1.3%, and by at most 20%. In seven null tests, in which the guest was the host's own atom in a shaken supercell, the resistance came within 1.5% of the clean boundary's, and our margin for a real change is twice that. Without the refined run, what the guests add in the main method moved by a median 0.2% of the clean boundary's resistance, and by at most 3%, in 51 cells of 19 cases. A null test at copper's coherent twin was then 3.6% off, so without that run the margin is 7% at a boundary that reflects under a tenth.", "lab_check": "We found no usable measurement of what a known amount of an impurity adds to a boundary's resistance. On elemental metals' clean boundaries this method missed its lab check, as in earlier studies, since real polycrystals resisted up to several times as much.", "the_dilute_site": {"about": "In r²SCAN, PBEsol and RPBE, on r²SCAN's structures, scaled to each method's lattice, at a fixed length and at 0 K. A negative energy favours the boundary over the guest's lowest site in the bulk. In 20 tests, twice the area moved such an energy by about 0.04 eV on average (3 to 6% of the mean size), and by 0.2 eV at most. The lab check above isn't of these energies.", "sort": "in place of W", "distance_from_the_boundary's_plane_A": 0.89, "segregation_energy_eV": {"r²SCAN": -0.87, "PBEsol": -0.7, "RPBE": -0.76}}, "by_coverage": [{"guests_per_nm2": 1.36, "guests'_spacing_along_their_rows_and_between_those_A": [9.0, 8.2], "doubts": ["Some of these results are doubtful; see the notes after them."], "results": {"r²SCAN": {"specific_resistance_fOhm_m2": 1.27, "conductance_per_fOhm_m2": 0.406, "perfect_crystal's_ballistic_conductance_per_fOhm_m2": 0.838, "percent_of_channels_reflected": 51.6, "program's_estimate_of_the_k_sum's_error_in_the_conductance_percent": 0.8}, "PBEsol": {"specific_resistance_fOhm_m2": 1.17, "conductance_per_fOhm_m2": 0.4435, "perfect_crystal's_ballistic_conductance_per_fOhm_m2": 0.921, "percent_of_channels_reflected": 51.9, "program's_estimate_of_the_k_sum's_error_in_the_conductance_percent": 0.8}, "LAK": {"specific_resistance_fOhm_m2": 1.48, "conductance_per_fOhm_m2": 0.3511, "perfect_crystal's_ballistic_conductance_per_fOhm_m2": 0.731, "percent_of_channels_reflected": 52.0, "program's_estimate_of_the_k_sum's_error_in_the_conductance_percent": 0.7}, "PBEsol+SOC": {"specific_resistance_fOhm_m2": 1.42, "conductance_per_fOhm_m2": 0.3707, "perfect_crystal's_ballistic_conductance_per_fOhm_m2": 0.782, "percent_of_channels_reflected": 52.6, "program's_estimate_of_the_k_sum's_error_in_the_conductance_percent": 0.9}}, "clean_boundary's_specific_resistance_fOhm_m2": {"r²SCAN": 0.995, "PBEsol": 0.964, "LAK": 1.11, "PBEsol+SOC": 1.19}, "added_resistance_fOhm_m2": {"r²SCAN": 0.275, "PBEsol": 0.206, "LAK": 0.38, "PBEsol+SOC": 0.23}, "added_as_percent_of_the_clean": {"r²SCAN": 28, "PBEsol": 21, "LAK": 34, "PBEsol+SOC": 19}, "agreement": "All 4 methods with a value have it raise the resistance, by 19% to 34%.", "in_r²SCAN": {"guest's_neighbours_within_1.25_times_its_shortest_bonds_A": {"W": [2.38, 2.47, 2.47, 2.5]}, "widening_over_the_clean_boundary_A": 0.01, "grains'_slide_from_the_start_A": 0.1, "largest_change_in_a_distance_under_3.5_A_from_the_start_A": 0.03, "guest's_Bader_charge_e": -0.79}, "notes_on_the_results": {"doubts": ["In r²SCAN and PBEsol and LAK and PBEsol+SOC this cell or the clean one lacks the second, refined self-consistent run, so their difference is less sure.", "In the transmission's longer slab r²SCAN leaves a force of 0.12 eV/Å on a relaxed atom."]}}, {"guests_per_nm2": 2.71, "guests'_spacing_along_their_rows_and_between_those_A": [5.3, 7.0], "doubts": ["Some of these results are doubtful; see the notes after them."], "results": {"r²SCAN": {"specific_resistance_fOhm_m2": 1.49, "conductance_per_fOhm_m2": 0.3727, "perfect_crystal's_ballistic_conductance_per_fOhm_m2": 0.837, "percent_of_channels_reflected": 55.5, "program's_estimate_of_the_k_sum's_error_in_the_conductance_percent": 0.8}, "PBEsol": {"specific_resistance_fOhm_m2": 1.4, "conductance_per_fOhm_m2": 0.4017, "perfect_crystal's_ballistic_conductance_per_fOhm_m2": 0.92, "percent_of_channels_reflected": 56.4, "program's_estimate_of_the_k_sum's_error_in_the_conductance_percent": 0.8}, "LAK": {"specific_resistance_fOhm_m2": 1.71, "conductance_per_fOhm_m2": 0.3248, "perfect_crystal's_ballistic_conductance_per_fOhm_m2": 0.732, "percent_of_channels_reflected": 55.6, "program's_estimate_of_the_k_sum's_error_in_the_conductance_percent": 0.7}, "PBEsol+SOC": {"specific_resistance_fOhm_m2": 1.67, "conductance_per_fOhm_m2": 0.3384, "perfect_crystal's_ballistic_conductance_per_fOhm_m2": 0.781, "percent_of_channels_reflected": 56.6, "program's_estimate_of_the_k_sum's_error_in_the_conductance_percent": 0.8}}, "clean_boundary's_specific_resistance_fOhm_m2": {"r²SCAN": 0.995, "PBEsol": 0.964, "LAK": 1.11, "PBEsol+SOC": 1.19}, "added_resistance_fOhm_m2": {"r²SCAN": 0.494, "PBEsol": 0.439, "LAK": 0.61, "PBEsol+SOC": 0.48}, "added_as_percent_of_the_clean": {"r²SCAN": 50, "PBEsol": 46, "LAK": 55, "PBEsol+SOC": 41}, "agreement": "All 4 methods with a value have it raise the resistance, by 41% to 55%.", "in_r²SCAN": {"guest's_neighbours_within_1.25_times_its_shortest_bonds_A": {"W": [2.39, 2.42, 2.5, 2.58, 2.95]}, "widening_over_the_clean_boundary_A": 0.02, "grains'_slide_from_the_start_A": 0.28, "largest_change_in_a_distance_under_3.5_A_from_the_start_A": 0.16, "guest's_Bader_charge_e": -0.8}, "notes_on_the_results": {"doubts": ["In r²SCAN and PBEsol and LAK and PBEsol+SOC this cell or the clean one lacks the second, refined self-consistent run, so their difference is less sure.", "In the transmission's longer slab r²SCAN leaves a force of 0.10 eV/Å on a relaxed atom."]}}, {"guests_per_nm2": 8.13, "guests'_spacing_along_their_rows_and_between_those_A": [2.7, 4.5], "doubts": ["Some of these results are doubtful; see the notes after them."], "results": {"r²SCAN": {"specific_resistance_fOhm_m2": 2.14, "conductance_per_fOhm_m2": 0.2999, "perfect_crystal's_ballistic_conductance_per_fOhm_m2": 0.839, "percent_of_channels_reflected": 64.2, "program's_estimate_of_the_k_sum's_error_in_the_conductance_percent": 0.7}, "PBEsol": {"specific_resistance_fOhm_m2": 1.97, "conductance_per_fOhm_m2": 0.3278, "perfect_crystal's_ballistic_conductance_per_fOhm_m2": 0.922, "percent_of_channels_reflected": 64.5, "program's_estimate_of_the_k_sum's_error_in_the_conductance_percent": 0.7}, "LAK": {"specific_resistance_fOhm_m2": 2.37, "conductance_per_fOhm_m2": 0.268, "perfect_crystal's_ballistic_conductance_per_fOhm_m2": 0.732, "percent_of_channels_reflected": 63.4, "program's_estimate_of_the_k_sum's_error_in_the_conductance_percent": 0.7}, "PBEsol+SOC": {"specific_resistance_fOhm_m2": 2.2, "conductance_per_fOhm_m2": 0.2873, "perfect_crystal's_ballistic_conductance_per_fOhm_m2": 0.782, "percent_of_channels_reflected": 63.2, "program's_estimate_of_the_k_sum's_error_in_the_conductance_percent": 0.8}}, "clean_boundary's_specific_resistance_fOhm_m2": {"r²SCAN": 0.995, "PBEsol": 0.964, "LAK": 1.11, "PBEsol+SOC": 1.19}, "added_resistance_fOhm_m2": {"r²SCAN": 1.15, "PBEsol": 1.0, "LAK": 1.26, "PBEsol+SOC": 1.01}, "added_as_percent_of_the_clean": {"r²SCAN": 115, "PBEsol": 104, "LAK": 114, "PBEsol+SOC": 85}, "agreement": "All 4 methods with a value have it raise the resistance, by 85% to 115%.", "in_r²SCAN": {"guest's_neighbours_within_1.25_times_its_shortest_bonds_A": {"W": [2.47, 2.48, 2.57, 2.7, 2.76, 2.83], "Cl": [2.74, 2.74]}, "widening_over_the_clean_boundary_A": 0.01, "grains'_slide_from_the_start_A": 0.79, "largest_change_in_a_distance_under_3.5_A_from_the_start_A": 0.86, "guest's_Bader_charge_e": -0.75}, "notes_on_the_results": {"doubts": ["From its start at the searched site the grains slid by 0.8 Å, and neighbours' distances changed by up to 0.9 Å. So the boundary has changed its form, and the added resistance includes that.", "In r²SCAN and PBEsol and LAK and PBEsol+SOC this cell or the clean one lacks the second, refined self-consistent run, so their difference is less sure.", "In the transmission's longer slab r²SCAN leaves a force of 0.12 eV/Å on a relaxed atom."]}}], "the_boundary": {"about": "In r²SCAN, for the clean boundary in the periodic bicrystal. A bond joins atoms within 3.83 Å. An atom is disturbed if its neighbours lie, as a root mean square, over a tenth of the shortest bond from their places in either grain.", "lattice_constants_A": [3.169, 3.169, 3.169], "energy_J_m2": 0.831, "excess_volume_A3_per_A2": 0.09, "repeat's_area_A2": 12.3, "the_boundary's_plane_is": "a mirror", "disturbed_atoms_per_nm2": 24.4, "net_bonds_missing_per_nm2": 8.1, "shortest_distances_A": {"bicrystal": {"W–W": 2.72}, "bulk": {"W–W": 2.74}}}, "structure_at_8.13_guests_per_nm2": {"guest's_place_among_the_atoms_between_counted_from_0": 6, "repeat_in_the_plane_A": [[4.4816, 0.0, 0.0], [0.0, 2.7444, 0.0]], "lower_crystal": {"fills_the_heights_below_A": 3.297, "vectors_A": [[0.0, 2.7444, 0.0], [-4.4816, 0.0, 0.0], [2.2408, -0.9148, 1.2937]], "atoms_A": [["W", 2.301, 1.374, 6.532]]}, "atoms_between_A": [["W", 2.3, 0.462, 3.947], ["W", 0.06, 2.293, 5.232], ["W", 2.3, 1.378, 6.543], ["W", 0.056, 0.461, 7.81], ["W", 2.315, 2.315, 9.103], ["W", 0.026, 1.307, 10.351], ["Cl", 1.502, 2.678, 11.786], ["W", 3.817, 2.557, 13.168], ["W", 1.569, 0.748, 14.424], ["W", 3.807, 1.677, 15.705], ["W", 1.569, 2.585, 16.968], ["W", 3.809, 0.76, 18.283], ["W", 1.566, 1.661, 19.574], ["W", 3.807, 2.58, 20.873], ["W", 1.566, 0.756, 22.16]], "upper_crystal": {"fills_the_heights_above_A": 22.81, "vectors_A": [[0.0, -2.7444, 0.0], [4.4816, 0.0, 0.0], [-2.2408, 0.9148, 1.2937]], "atoms_A": [["W", 1.564, 1.665, 19.575]]}}, "run_times": ["r²SCAN relaxation between two leads, in our DFT code, 2 runs (25 atoms): 31 to 306 s each on 16 vCPUs (AMD EPYC, Intel Xeon).", "r²SCAN relaxation of a bicrystal and its third vector, in our DFT code, 2 runs (120 atoms): 101 to 193 s each on 32 vCPUs (Intel Xeon).", "r²SCAN relaxation between two leads, in our DFT code, 2 runs (75 to 150 atoms): 187 to 282 s each on 32 vCPUs (Intel Xeon).", "r²SCAN transmission in our DFT code, 2 runs (117 to 234 atoms): 1,542 to 5,964 s each on 32 vCPUs (AMD EPYC, Intel Xeon).", "PBEsol transmission in our DFT code, 2 runs (117 to 234 atoms): 2,430 to 3,225 s each on 32 vCPUs (AMD EPYC, Intel Xeon).", "LAK transmission in our DFT code, 2 runs (117 to 234 atoms): 3,090 to 13,824 s each on 32 vCPUs (AMD EPYC).", "PBEsol+SOC transmission in our DFT code, 2 runs (117 to 234 atoms): 774 to 1,328 s each on one H100.", "r²SCAN transmission in our DFT code, 2 runs (39 atoms): 519 to 1,672 s each on 16 vCPUs (AMD EPYC, Intel Xeon).", "PBEsol transmission in our DFT code, 2 runs (39 atoms): 730 to 2,684 s each on 16 vCPUs (Intel Xeon).", "LAK transmission in our DFT code, 2 runs (39 atoms): 623 to 2,200 s each on 16 vCPUs (AMD EPYC 9755, Intel Xeon).", "PBEsol+SOC transmission in our DFT code, 2 runs (39 atoms): 721 to 2,369 s each on 32 vCPUs (AMD EPYC, Intel Xeon).", "r²SCAN relaxation of a bicrystal and its third vector, in our DFT code, 4 runs (20 to 60 atoms): 28 to 458 s each on 16 vCPUs (AMD EPYC, Intel Xeon)."]}